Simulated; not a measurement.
{"material": "amorphous Hf₅₃Al₂₇Si₂₀ oxide", "family": "amorphous high-κ oxides", "design": {"base": "Hf", "second": "Al", "second_percent": 27, "third": "Si", "third_percent": 20, "fourth": null, "fourth_percent": 0, "nitrogen": 0}, "nominal_atomic_percent": {"Al": 9.42, "Hf": 18.5, "O": 65.1, "Si": 6.98}, "method": "One cell of this glass, which learned potentials quenched from the melt and DFT then relaxed. One cell's values scatter about the glass's. Springs kept the hot anions from pairing. So fast a quench leaves more disorder than a real glass has, and the composition may really crystallise or unmix. VASP then calculated the cells in r²SCAN+rVV10 at one k-point, without spin. A cell counts as relaxed if no force is over 0.15 eV/Å. A learned potential proposes how the ions follow a strain or a field, and directions in which it slides are pinned. That can leave one cell's modulus a fifth too high. The moduli are Voigt's averages, an upper bound. Neighbours are counted within 1.32 times the cation's usual distance to its three nearest anions, and their means are over the cations. The mean bond length averages each kind of bond's median. The formation energy is from the elements' crystals and molecules, whose runs had their own cutoff and k-meshes, with no correction. The electrons' responses are plain r²SCAN's. The spectrum is of independent electrons on a finer mesh, with the empty bands raised by HSE06's shift. Tauc's line is fitted where α is 30,000 to 200,000 per cm, and no gap is given where it ends well below the cells' lowest transitions. The index is at 633 nm, from ε∞ in a finite field, with that spectrum's dispersion.", "check_against_measurements": {"summary": "Against measurements on dense films and bulk glasses of oxides and oxynitrides, this method's mean error, and its root-mean-square error in a change, were: density 1% low and 5% (45 cases); Young's modulus 18% low and 21% (29 cases); index 1% high and 3% (34 cases); dielectric constant κ 3% low and 37% (76 cases); Tauc gap 13% low and 23% (31 cases, and 1 with no value). Over amorphous materials of all sorts, they were 1% high and 2% for 50 bond lengths, and 1% high and 13% for 53 coordination numbers. No formation energy or thermal conductivity was compared.", "properties": {"density": {"bar": "met", "least_change_taken_as_resolved": "12%"}, "Young's modulus": {"bar": "missed, with an error in a change of 21% (23% among films), against a bar of 11% and 64% for predicting no change", "least_change_taken_as_resolved": "26%"}, "refractive index": {"bar": "missed, with an error in a change of 4.1% among films, against a bar of 3.5% and 19% for predicting no change", "least_change_taken_as_resolved": "7%"}, "dielectric constant κ": {"bar": "missed, with an error in a change of 37% (45% among films), against a bar of 15% and 90% for predicting no change", "least_change_taken_as_resolved": "57%"}, "Tauc gap": {"bar": "missed, with an error in a change of 23%, against a bar of 9% and 39% for predicting no change", "least_change_taken_as_resolved": "26%"}, "mean bond length": {"bar": "missed, with an error in a change of 2.7% among films, against a bar of 2% and 22% for predicting no change", "least_change_taken_as_resolved": "4%"}, "mean coordination number": {"bar": "missed, with an error in a change of 13% (15% among films), against a bar of 10% and 69% for predicting no change", "least_change_taken_as_resolved": "17%"}}}, "atoms_in_the_cell": {"Al": 10, "Hf": 19, "O": 67, "Si": 7}, "density_g_per_cm3": 6.49, "youngs_modulus_gpa": 121.573, "mean_coordination": 5.389, "mean_bond_length_angstrom": 1.978, "formation_energy_ev_per_atom": -3.401, "static_dielectric_constant": 12.048, "refractive_index": 1.869, "tauc_gap_ev": 5.628, "bulk_modulus_gpa": 112.035, "shear_modulus_gpa": 46.08, "electronic_dielectric_constant": 3.414, "hse06_gap_between_levels_at_gamma_ev": 5.613, "failures": [], "structure_from_the_learned_potential": {"cubic_cell_side_angstrom": 10.84, "positions_angstrom": {"Al": [[10.0, 7.021, 0.412], [10.772, 5.35, 8.467], [3.952, 1.398, 7.748], [8.465, 1.447, 4.676], [2.553, 3.92, 9.241], [7.154, 1.472, 7.408], [9.517, 3.524, 5.914], [6.438, 6.749, 3.987], [10.59, 2.553, 2.88], [9.294, 1.426, 9.903]], "Hf": [[5.636, 4.346, 8.063], [4.261, 10.13, 10.385], [3.237, 6.86, 9.238], [1.307, 5.899, 2.921], [4.165, 7.044, 2.043], [8.162, 4.762, 10.308], [0.768, 2.111, 7.402], [1.85, 8.939, 1.281], [1.413, 1.514, 0.594], [9.857, 10.415, 1.776], [4.518, 6.816, 6.18], [0.372, 10.705, 4.85], [1.006, 7.079, 5.933], [7.29, 7.621, 1.199], [4.564, 4.35, 3.819], [1.008, 10.119, 8.972], [8.663, 9.779, 7.264], [8.555, 4.824, 3.088], [8.273, 6.422, 6.758]], "O": [[5.609, 2.272, 7.931], [3.423, 6.512, 0.246], [4.858, 8.465, 9.31], [9.07, 3.063, 3.959], [10.626, 6.996, 4.048], [0.336, 10.183, 0.141], [9.234, 0.089, 5.741], [3.998, 4.79, 9.044], [8.131, 2.441, 6.294], [5.07, 3.401, 2.087], [5.694, 0.686, 10.5], [6.694, 10.667, 6.814], [1.677, 2.108, 2.6], [6.618, 0.103, 2.105], [8.939, 8.182, 5.753], [6.775, 1.502, 4.199], [4.248, 0.973, 3.047], [2.649, 2.702, 7.859], [7.602, 5.044, 8.155], [4.293, 0.566, 6.297], [6.643, 4.939, 3.784], [0.868, 8.933, 5.438], [5.847, 5.825, 1.414], [7.626, 3.869, 1.459], [2.156, 8.603, 9.751], [5.623, 10.064, 4.413], [0.826, 10.041, 2.638], [2.129, 0.651, 4.656], [3.924, 8.875, 1.142], [8.997, 3.119, 9.898], [5.992, 7.934, 2.682], [8.413, 0.405, 0.282], [2.722, 0.051, 0.639], [3.158, 5.179, 2.577], [8.408, 0.727, 8.459], [6.63, 6.882, 5.732], [1.818, 5.685, 4.847], [5.355, 6.535, 8.109], [1.581, 5.372, 8.987], [9.277, 9.347, 3.434], [3.398, 2.954, 4.494], [9.121, 8.519, 0.887], [8.176, 6.982, 3.448], [8.744, 5.987, 1.186], [10.35, 1.742, 1.215], [9.897, 0.914, 3.474], [4.792, 8.76, 6.441], [0.693, 7.128, 1.157], [0.955, 0.193, 7.08], [0.051, 2.354, 5.576], [10.395, 6.521, 7.217], [0.238, 1.313, 9.361], [10.707, 4.383, 2.633], [10.204, 9.274, 8.379], [6.181, 4.067, 10.31], [7.464, 8.178, 8.021], [4.917, 4.729, 6.227], [2.164, 3.065, 10.64], [9.817, 6.003, 9.786], [2.706, 7.066, 7.109], [8.94, 5.128, 5.402], [3.241, 0.224, 8.877], [6.601, 9.252, 0.17], [6.985, 6.837, 10.159], [10.421, 3.845, 7.568], [4.611, 6.492, 4.172], [2.409, 7.706, 2.842]], "Si": [[5.298, 10.203, 5.992], [6.858, 10.817, 0.52], [9.321, 7.948, 4.164], [5.772, 0.512, 3.43], [6.031, 4.208, 1.117], [2.9, 1.652, 3.693], [6.245, 7.652, 8.965]]}}, "structure_relaxed_by_dft": {"cubic_cell_side_angstrom": 10.804, "positions_angstrom": {"Al": [[9.958, 7.02, 0.403], [10.711, 5.307, 8.451], [3.952, 1.395, 7.709], [8.431, 1.443, 4.658], [2.546, 3.903, 9.199], [7.148, 1.464, 7.393], [9.482, 3.52, 5.879], [6.411, 6.747, 3.981], [10.547, 2.548, 2.872], [9.3, 1.444, 9.875]], "Hf": [[5.623, 4.322, 8.047], [4.262, 10.088, 10.346], [3.214, 6.833, 9.21], [1.31, 5.876, 2.909], [4.142, 7.024, 2.047], [8.125, 4.755, 10.295], [0.779, 2.103, 7.326], [1.846, 8.905, 1.251], [1.426, 1.526, 0.603], [9.82, 10.391, 1.749], [4.496, 6.788, 6.163], [0.341, 10.631, 4.78], [1.004, 7.03, 5.93], [7.252, 7.598, 1.207], [4.552, 4.331, 3.846], [1.018, 10.1, 8.93], [8.648, 9.74, 7.246], [8.535, 4.835, 3.093], [8.238, 6.399, 6.752]], "O": [[5.601, 2.251, 7.912], [3.378, 6.499, 0.263], [4.831, 8.417, 9.286], [9.02, 3.062, 3.94], [10.58, 6.918, 4.044], [0.32, 10.151, 0.127], [9.192, 0.093, 5.717], [3.978, 4.79, 9.001], [8.105, 2.436, 6.275], [5.043, 3.374, 2.104], [5.668, 0.721, 10.477], [6.674, 10.622, 6.813], [1.663, 2.098, 2.609], [6.621, 0.087, 2.103], [8.91, 8.152, 5.75], [6.736, 1.504, 4.191], [4.225, 0.94, 3.027], [2.655, 2.689, 7.821], [7.578, 5.019, 8.135], [4.286, 0.581, 6.245], [6.619, 4.944, 3.767], [0.844, 8.87, 5.412], [5.819, 5.81, 1.407], [7.594, 3.866, 1.454], [2.145, 8.577, 9.734], [5.627, 10.008, 4.401], [0.834, 10.043, 2.605], [2.113, 0.607, 4.642], [3.917, 8.858, 1.142], [9.002, 3.136, 9.86], [5.96, 7.927, 2.676], [8.39, 0.423, 0.268], [2.699, 0.041, 0.589], [3.155, 5.157, 2.578], [8.41, 0.73, 8.438], [6.603, 6.877, 5.719], [1.846, 5.651, 4.84], [5.353, 6.5, 8.075], [1.553, 5.341, 8.964], [9.345, 9.334, 3.469], [3.383, 2.921, 4.503], [9.082, 8.51, 0.908], [8.139, 6.998, 3.431], [8.724, 5.983, 1.197], [10.317, 1.743, 1.192], [9.826, 0.921, 3.438], [4.763, 8.731, 6.445], [0.679, 7.107, 1.155], [0.927, 0.188, 7.033], [0.054, 2.362, 5.501], [10.341, 6.473, 7.196], [0.268, 1.324, 9.315], [10.673, 4.366, 2.618], [10.187, 9.219, 8.355], [6.142, 4.045, 10.272], [7.447, 8.155, 8.005], [4.903, 4.702, 6.197], [2.203, 3.061, 10.615], [9.765, 5.999, 9.754], [2.687, 7.048, 7.111], [8.892, 5.121, 5.367], [3.252, 0.201, 8.818], [6.57, 9.234, 0.151], [6.963, 6.805, 10.134], [10.381, 3.817, 7.526], [4.589, 6.478, 4.162], [2.386, 7.688, 2.836]], "Si": [[5.284, 10.165, 5.98], [6.838, 10.802, 0.51], [9.309, 7.918, 4.167], [5.75, 0.497, 3.417], [5.991, 4.182, 1.121], [2.884, 1.623, 3.696], [6.224, 7.622, 8.94]]}}, "run_times": ["melt and quench on the learned potential PET-MAD-S 1.6 (with VASP's single points, to correct its pressure), 6 runs (98 to 103 atoms): 4,706 to 5,790 s each on 4 vCPUs (AMD EPYC).", "r²SCAN+rVV10 relaxation in VASP, 6 runs (98 to 103 atoms): 281 to 728 s each on 16 vCPUs (AMD EPYC, Intel Xeon).", "r²SCAN response to a field in VASP, 4 runs (98 to 103 atoms): 677 to 1,993 s each on 16 vCPUs (AMD EPYC, Intel Xeon).", "r²SCAN+rVV10 force constants in VASP, 4 runs (98 to 103 atoms): 549 to 813 s each on 16 vCPUs (AMD EPYC).", "r²SCAN+rVV10 elastic constants in VASP, 6 runs (98 to 103 atoms): 676 to 1,325 s each on 16 vCPUs (AMD EPYC, Intel Xeon).", "HSE06 levels in VASP, 4 runs (98 to 103 atoms): 119 to 255 s each on 16 vCPUs (AMD EPYC, Intel Xeon).", "r²SCAN optical spectrum in VASP, 4 runs (98 to 103 atoms): 538 to 750 s each on 16 vCPUs (AMD EPYC)."]}